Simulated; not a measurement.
{"formula": "MnCO3", "space_group": "R-3c", "property": "relaxed structure and ground state", "method": {"name": "optB88-vdW", "program": "VASP 6.6.1", "in_general": "The crystal is relaxed with density functional theory in VASP, a plane-wave PAW code, using optB88-vdW, a nonlocal van der Waals functional, with spin. DFT starts from a learned potential's guess (PET-MAD or PET-OMat) where that lies near the starting structure, and from the starting structure too where the guess goes far. A few collinear magnetic orders are tried wherever a moment survives, and the relaxation keeps the starting symmetry unless such an order lowers it. All this is at 0 K, for perfectly ordered crystals, without zero-point energy, spin–orbit coupling or a Hubbard U. VASP gives the energies, forces and stresses, and our own optimiser moves the atoms and the cell, with the stress corrected for the finite cutoff.", "caveats": ["This functional's exchange is a GGA's, which makes a magnetic insulator's gap far too narrow, or closes it. In our test rev-vdW-DF2 gave NiCl₂ 1.0 eV, where HSE06 gave 4.2."]}, "notes": ["This functional's exchange is a GGA's, which makes a magnetic insulator's gap far too narrow, or closes it. In our test rev-vdW-DF2 gave NiCl₂ 1.0 eV, where HSE06 gave 4.2."], "structure": {"cell": {"a": 4.785, "c": 15.509}, "sites": [["Mn", "6b", 0, 0, 0], ["C", "6a", 0, 0, 0.25], ["O", "18e", 0.271, 0, 0.25]], "relaxed_in": "optB88-vdW", "starting_structure": "a measured one from the Crystallography Open Database", "before_relaxation": {"space_group": "R-3c", "cell": {"a": 4.773, "c": 15.642}, "sites": [["Mn", "6b", 0, 0, 0], ["C", "6a", 0, 0, 0.25], ["O", "18e", 0.2695, 0, 0.25]]}}, "values": {"volume_Å3_per_atom": 10.25, "density_g_per_cm3": 3.72, "formation_energy_eV_per_atom": -1.588, "band_gap_eV": 2.24, "least_direct_gap_eV": 2.27, "magnetic_order": "antiferromagnetic", "net_spin_moment_μB_per_formula_unit": 0.0, "largest_atomic_spin_moment_μB": 4.17}, "measured": ["Measured at an unlisted temperature: a = 4.773 Å and c = 15.642 Å (Maslen et al., Acta Crystallographica B, 1995; COD 2101387). The relaxed volume is 0.3% smaller. In the measured cell, the relaxed fractional coordinates put every atom within 0.01 Å of its measured place."], "notes_on_the_results": {"notes": ["Relaxed MnCO₃: space group R-3c, 10 atoms in the primitive cell, 10.25 Å³ per atom, 3.72 g/cm³", "Neighbours: Mn has 6 O at 2.19 Å [MnO₆ octahedron]. C has 3 O at 1.30 Å. O has 1 C at 1.30 Å and 2 Mn at 2.19 Å. The shortest Mn–Mn distance is 3.78 Å.", "Formation energy: −1.588 eV per atom, from antiferromagnetic γ-Mn (space group I4/mmm, not its usual form), graphite (space group P6_3/mmc) and O₂ molecules.", "Magnetism: antiferromagnetic, with no net moment. Spins are opposed in all of the Mn–Mn pairs at 3.78 Å and in none at 4.79 Å. The spins form alternating (001) layers, 2.6 Å apart. The moments within atomic spheres, whose radii are about 0.4 of each atom's shortest bond and so grow with it, are Mn ±4.17 μB.", "This is the lowest state found from six collinear starts. On the structure relaxed from parallel spins, rougher runs with fewer k-points give the states these energies in meV per Mn, by the share of Mn–Mn pairs that are opposed: this order (all at 3.79 Å and none at 4.79 Å), −42; 2/3 at 3.79 Å and 2/3 at 4.79 Å, −31; half at 3.79 Å and 2/3 at 4.79 Å, −27; 1/3 at 3.79 Å and 2/3 at 4.79 Å, −24; parallel, 0. With each relaxed and with the full k-points, this state lies 43 meV per Mn below parallel spins. The list leaves out further states, from −22 up.", "Band gap (optB88-vdW): 2.24 eV, indirect, from the zone-boundary point k = (0.5, 0, 0.5) to the zone-boundary point k = (0, 0, 1.5). The least direct gap is 2.27 eV, at the zone-boundary point k = (0, 0, 1.5). Here k is in the reciprocal axes of the conventional cell."]}, "run_times": {"this_calculation": ["VASP, optB88-vdW single point, 6 runs (10 atoms, spin-polarised): from 24 s (50 k-points, light settings) to 87 s (200 k-points) on 16 vCPUs, summing to 4.8 min.", "VASP, optB88-vdW single point, 4 runs (20 atoms, spin-polarised, light settings): from 49 s (25 k-points) to 71 s (32 k-points) on 32 vCPUs, summing to 4.3 min.", "The learned potential PET-OMat, finite-difference Hessian to precondition DFT's relaxation, 2 runs (10 atoms): 14 to 15 s each on 4 vCPUs (Intel Xeon).", "VASP, optB88-vdW relaxation, 2 runs (10 atoms, 4×4×4 k-mesh, spin-polarised, 3 steps): 1.8 to 2.2 min each on 16 vCPUs.", "VASP, optB88-vdW single point with band energies (10 atoms, 200 k-points, bands at 189 k-points, spin-polarised): 3.6 min on 16 vCPUs (AMD EPYC).", "Together these used 5.6 vCPU-hours."]}}